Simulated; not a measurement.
{"material": "amorphous SiO₂/largely crystalline HfO₂ with an oxide layer of 75% Be and 25% In", "family": "dipole layers between amorphous silica and largely crystalline hafnia", "design": {"dopant": "In", "codopant": "Be", "share": 75}, "added_cations_1e14_per_cm2": {"Be": 5.44, "In": 1.81}, "method": "Learned potentials made this structure. NEP89 quenched the two films, and PET-MAD relaxed them, and then, with every mass set to 25 u, melted the middle of the stack at 5000 K, held it at 3200 K for 4.5 ps, cooled it to 1400 K in 9 ps and then to 100 K, and relaxed it. r²SCAN in our DFT code at 500 eV (PAW, Γ point, dipole correction) then relaxed it for up to 12 steps, towards 0.12 eV/Å. Atoms tagged 0 stayed where the potentials put them, and those tagged 2 moved as one body. The undoped stacks' and crystalline oxides' values were calculated beforehand in our DFT code, with the same PAW files. A threshold shift is the vacuum step of a blank, which is the same stack with a layer of HfO₂, less this stack's.", "check_against_measurements": {"summary": "This method missed its check against measured shifts twice. At first, against the stack with no layer, only three of La, Al, Y, Mg and Sc had the right sign, where four were asked. The blank was brought in after that, and Ti, Ta, Sr and three lanthanides were tried, the last with Y standing in for them in the melt. Differences between layers were then 0.32 V off (root mean square), where 0.25 was allowed and predicting no change gives 0.44. Against the blank, ten of the 11 shifts were too negative, and two of the three measured as positive weren't reproduced. The most negative shift was about twice the largest reported for it, and for the four new elements with negative measured shifts, differences were no better than predicting none. So the check supports a large change's direction, and not its size. Most measured doses are unknown, and two values are inferred from abstracts. The other elements, and the gap, thickness and energy, are unchecked.", "properties": {"threshold shift": {"bar": "missed, with differences between layers 0.32 V off, where 0.25 was allowed and predicting no change gives 0.44, and two of three measured positive shifts not reproduced", "least_change_taken_as_resolved": "0.75 V"}}}, "limits": "There is no silicon channel, gate metal or fixed charge, and the layer was put at the interface by hand. The potentials have no explicit long-range electrostatics. PET-MAD's energies favour large dipoles more than r²SCAN's do, so it probably exaggerates differences between layers. The slab's free faces can set its gap. The melt's height is fixed by an assumed volume for each oxide, which the added thickness mostly repeats.", "zero_of_the_shifts": "The blank only adds HfO₂ to HfO₂, which should shift nothing, yet its vacuum step lies 0.26 ± 0.05 V from that of the stack with no layer, for an unknown cause. So the zero of these shifts is unsure by about that much, and those from the blank were mostly more negative than the measured ones.", "cells": 128, "threshold_shift_V": {"mean": 0.143, "standard_error": 0.076}, "added_thickness_angstrom": {"mean": 1.472, "standard_error": 0.021}, "slab_gap_r2SCAN_plus_HSE06_opening_eV": {"mean": 4.577, "standard_error": 0.05}, "energy_per_cation_from_crystalline_oxide_eV": {"mean": 0.478, "standard_error": 0.028}, "single_cells_shifts_V": [0.08, -1.12, -1.06, -0.54, -0.36, 0.91, -0.8, 0.69, 0.29, -0.49, -0.01, 0.59, -1.36, 0.4, 1.75, -0.14, 0.17, 0.66, 3.11, 0.65, -1.13, 0.4, 2.13, 2.16, -0.53, 0.93, -0.38, 0.02, -0.32, 0.89, 0.14, -0.14, 0.68, 1.69, 1.68, -1.66, 0.06, -0.93, -1.04, -0.04, 0.04, 0.25, 0.13, 0.06, -0.54, 0.64, 0.24, 1.92, 1.19, 0.71, 0.42, 0.71, 1.09, -0.88, 1.18, -0.16, -0.25, -0.3, -0.2, -0.22, 0.59, 0.68, -0.0, 0.85, -0.13, 0.64, -0.3, 0.75, 0.26, -0.09, 0.25, 0.16, 1.4, -1.31, 0.04, 0.52, -0.75, -1.46, -0.87, -0.28, 0.7, -1.33, -0.2, 0.88, 0.25, 0.22, -0.64, -0.29, -0.97, 0.16, -0.33, 1.86, 0.68, 0.46, 0.82, -0.11, -0.82, 0.49, -0.2, -1.86, -0.35, -1.93, 0.17, -0.37, 0.09, -0.38, 0.21, -0.35, -0.48, 0.47, 0.4, 1.45, -0.43, -1.67, -0.1, 0.23, 0.67, 0.65, 0.83, 0.34, -0.61, 0.65, 1.1, 0.71, 0.22, 1.02, 0.86, 0.07], "report": "Means over 128 cells, each ± its standard error. Learned potentials melted, quenched and relaxed them, and r²SCAN relaxed their middles further.\nThreshold shift from the blank: +0.14 ± 0.08 V. Single cells scatter by 0.86 V, with quartiles of −0.35, +0.15 and +0.67 V.\nThat is a dipole of +0.05 ± 0.03 D for each added cation, counted positive where the hafnia's side is positive.\nFrom the stack with no layer, the shift would be +0.41 ± 0.08 V. The check against measurements didn't settle which zero is better.\nFormal ionic charges on the same atoms, with no electronic screening, would give +0.31 ± 0.28 V from the blank.\nIn 4 of the cells, HSE06 at fixed atoms moves the shift by −0.02 ± 0.02 V. That isn't included.\nNo measured shift was compared for Be.\nNo measured shift was compared for In.\nBe: effective coordination number 3.2, with Be–O bonds of 1.58 Å. Of its oxygens, 44% also bind Si and 63% Hf. Its depths have a standard deviation of 2.1 Å.\nIn: effective coordination number 4.5, with In–O bonds of 2.12 Å. Of its oxygens, 43% also bind Si and 63% Hf. Its depths have a standard deviation of 2.0 Å.\nAgainst the stack with no layer, Si–O–Si bridges change by −2.7 ± 0.2 a cell, and oxygens on just one Si by +5.4 ± 0.4. Against the blank, whose HfO₂ itself opens about two bridges, they change by −0.6 ± 0.2 and +1.3 ± 0.4.\nThickness added to the stack with no layer: +1.47 ± 0.02 Å. The melt was held 1.41 Å taller, by an assumed 19.4 Å³ for each added cation with its oxygen, so this thickness mostly repeats an input.\nGap of the whole slab: 4.58 ± 0.05 eV, against 5.09 in the blank. It is r²SCAN's mean of 3.47 eV, plus the 1.11 eV that HSE06 adds in 4 of the cells.\nIn r²SCAN the highest filled state lies 94% on O, with 25% in the two unmelted outer layers. In r²SCAN the lowest empty state lies 49% on O, 24% on In, 23% on Hf, with 24% in the two unmelted outer layers. A state's shares are as our DFT code divides it among the atoms, and another division would give other shares.\nEnergy to take in a cation from BeO (space group 186, relaxed in r²SCAN in VASP) and In₂O₃ (space group 206, relaxed in r²SCAN in VASP): +0.48 ± 0.03 eV. It includes what the fast quench leaves in the glass.\nr²SCAN's root mean square force on the melted atoms was 0.18 eV/Å before it relaxed them. The largest force left in a cell has a median of 0.10 eV/Å, and is at most 1.59.", "run_times": ["melt and quench of 2 cells with the learned potential PET-MAD, 64 runs (161 atoms): 4,097 to 6,039 s each on 4 vCPUs (AMD EPYC).", "r²SCAN relaxation in our DFT code, 128 runs (161 atoms): 120 to 942 s each on 16 vCPUs (AMD EPYC, Intel Xeon).", "HSE06 single point in our DFT code, 4 runs (161 atoms): 430 to 622 s each on 16 vCPUs (AMD EPYC)."]}